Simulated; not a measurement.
{"material": "amorphous Si₁O₁.₄₅N₀.₃₆ on monolayer MoS₂", "family": "amorphous insulators on monolayer channels", "design": {"channel": "MoS2", "host": "Si", "guest": "Si", "share": 0.3, "nitrogen": 0.2}, "what": "one periodic stack of amorphous Si₁O₁.₄₅N₀.₃₆ and monolayer MoS₂, with two interfaces", "formula": "Mo12H8N18O71S24Si47", "method": "A stack is periodic, with one perfect trigonal prismatic sheet of 12 formula units between the two faces of a film of the insulator. The film was melted and quenched alone by the learned potential PET-MAD, with every mass set to 25 u, and four hydrogens on each face, which extra anions balance (two H₂O in an oxide). Restraints kept it within 21 Å, the anions apart, and each hydrogen on an anion near its face. That potential, with D3's dispersion, laid the sheet on the film and set the stack's height. Then r²SCAN+rVV10 relaxed its atoms for up to about eight steps at Γ, and r²SCAN at one other k-point lined up the sheet and the film's middle by the potentials at their atoms. The insulator's edges are medians over 6 cells of the glass alone, which PET-MAD quenched and r²SCAN relaxed. They are from PBE0 with 1/ε∞ of exact exchange, in one snapshot of PET-MAD's zero-point and 300 K vibrations. The sheet is cut from the 2H crystal, as r²SCAN+rVV10 relaxes that. Its edges are the free sheet's in HSE06, each moved as spin–orbit coupling moves r²SCAN's. The code is our DFT code, but for the crystal, the spin–orbit shifts and the glass's ε∞, which are VASP's.", "check_against_measurements": {"summary": "This method failed its check, against 20 barriers for holes by photoemission on MoS₂ and WS₂ of one or more layers. A change of insulator was 1.31 eV off (root mean square), where 0.5 was allowed and predicting no change gives 1.28. The values were 1.0 eV off, and the worst, one each of TiO₂ and ZnO, 2.5 eV. Three changes of channel on silica were 0.95 eV off, against 0.57. Six conduction edges by internal photoemission were from 0.4 eV too low to 1.4 eV too high. These figures are from before hydrogen was tethered to the anions in the melt. The channel's gap, which the barrier for electrons subtracts, is unchecked, as are the density, the permittivity and the bonds.", "properties": {}}, "caveats": ["The barriers rest on the dipoles of the film's faces, which the potential and the assumed amount of hydrogen set, and the standard errors leave that out. The potential feels no long-range field, and nothing keeps a film unpolarised. So a stack's barriers are for the film's middle, between faces whose own can differ by 2 eV. An insulator that is grown on a sheet may meet it quite differently, and its screening of the sheet's gap isn't included.", "A stack has a gap if r²SCAN gives it over 0.3 eV at its one k-point. The others are averaged in, and the mean is unsound if they are the majority.", "By our own rule, a cell is partly crystallised if its cations' strongest Bragg peak is over half a perfect crystal's. Glassy ones have 0.15 to 0.4 of it, and some lie between.", "The hybrid's gaps of these glasses can miss those of real films by about 2 eV either way. Silica's is 9.9 eV against a measured 8.9 (Afanas'ev and Stesmans, 2000).", "The quick quench leaves defects in some films, such as molecules of water, or silicon with under four anions."], "against_photoemission": "This very pair wasn't compared. In the check's SiO₂ on monolayer MoS₂, the insulator's conduction edge over the channel's valence edge is 1.41 eV above one group's measured value. In the check's SiO₂ on multilayer MoS₂, the insulator's conduction edge over the channel's valence edge is 0.97 eV above one group's measured value. Nitrogen moves the valence edge, and this design may miss by another amount.", "this_stack": {"electron_barrier_ev": 2.714, "hole_barrier_ev": 2.602, "r2scan_gap_at_one_k_point_ev": 2.071}, "mean_of_all_stacks": {"electron_barrier_ev": 2.884, "hole_barrier_ev": 2.424, "percent_with_a_gap": 75.0}, "partly_crystallised": false, "strongest_bragg_peak_of_the_cations": 0.189, "closest_pair_across_without_hydrogen": {"atoms": "S–O", "angstrom": 3.06}, "hydrogens_on_no_anion": 0, "quench_ps": 13.8, "structure_from_learned_potential": {"lattice_angstrom": [[11.0, 0.0, 0.0], [-5.5, 9.526, 0.0], [0.0, 0.0, 28.052]], "sites_fractional": [["Mo", 0.1717, 0.6838, 0.0565], ["S", 0.8397, 0.3516, 0.0011], ["S", 0.838, 0.351, 0.1119], ["Mo", 0.3391, 0.0182, 0.0557], ["S", 0.0052, 0.6843, 0.0014], ["S", 0.0049, 0.6843, 0.1121], ["Mo", 0.1721, 0.1856, 0.0558], ["S", 0.8388, 0.852, 0.0017], ["S", 0.8386, 0.8512, 0.1122], ["Mo", 0.3392, 0.5182, 0.0561], ["S", 0.0052, 0.1862, 0.0013], ["S", 0.0063, 0.1856, 0.1121], ["Mo", 0.5063, 0.8511, 0.0562], ["S", 0.1716, 0.5174, 0.0011], ["S", 0.1725, 0.5178, 0.112], ["Mo", 0.5059, 0.3509, 0.0559], ["S", 0.1711, 0.0175, 0.0006], ["S", 0.1727, 0.0199, 0.1111], ["Mo", 0.6717, 0.6837, 0.0566], ["S", 0.3393, 0.3518, 0.0005], ["S", 0.3399, 0.352, 0.1109], ["Mo", 0.8389, 0.0188, 0.0567], ["S", 0.5063, 0.6847, 0.0009], ["S", 0.5055, 0.6847, 0.1116], ["Mo", 0.6724, 0.1845, 0.0561], ["S", 0.3387, 0.8501, 0.0008], ["S", 0.3401, 0.852, 0.1113], ["Mo", 0.8383, 0.5173, 0.0565], ["S", 0.506, 0.1845, 0.0004], ["S", 0.5055, 0.1844, 0.1109], ["Mo", 0.0051, 0.8508, 0.0566], ["S", 0.6718, 0.5172, 0.0014], ["S", 0.6717, 0.5171, 0.1119], ["Mo", 0.0053, 0.3513, 0.0568], ["S", 0.6727, 0.0179, 0.0009], ["S", 0.6718, 0.0183, 0.1118], ["N", 0.2753, 0.2991, 0.2243], ["O", 0.7007, 0.1344, 0.8477], ["O", 0.7587, 0.3931, 0.257], ["O", 0.2961, 0.5985, 0.7335], ["O", 0.3153, 0.7511, 0.6592], ["O", 0.5061, 0.0028, 0.6863], ["Si", 0.467, 0.4422, 0.7981], ["Si", 0.4776, 0.8734, 0.6513], ["O", 0.1025, 0.8097, 0.501], ["N", 0.8049, 0.5675, 0.723], ["Si", 0.2057, 0.7418, 0.5072], ["O", 0.6764, 0.5288, 0.499], ["N", 0.6844, 0.3677, 0.885], ["O", 0.5811, 0.8229, 0.674], ["Si", 0.9837, 0.0769, 0.6672], ["N", 0.3941, 0.8721, 0.4966], ["O", 0.7115, 0.7362, 0.4345], ["O", 0.304, 0.8386, 0.7448], ["O", 0.8336, 0.1556, 0.7679], ["N", 0.6462, 0.9377, 0.425], ["O", 0.0672, 0.6885, 0.8858], ["N", 0.5171, 0.9191, 0.5925], ["N", 0.8875, 0.5962, 0.8264], ["N", 0.9397, 0.1742, 0.3955], ["O", 0.7243, 0.009, 0.3367], ["O", 0.1044, 0.0453, 0.6452], ["Si", 0.5422, 0.1196, 0.359], ["O", 0.9539, 0.9327, 0.4002], ["Si", 0.7692, 0.5163, 0.7802], ["Si", 0.0473, 0.8991, 0.5308], ["N", 0.3654, 0.5009, 0.8097], ["O", 0.5675, 0.9587, 0.7769], ["Si", 0.3536, 0.8232, 0.3226], ["O", 0.4753, 0.2013, 0.3874], ["Si", 0.0912, 0.5418, 0.3349], ["O", 0.5782, 0.2729, 0.4797], ["O", 0.2443, 0.8041, 0.5658], ["O", 0.1983, 0.6827, 0.4476], ["Si", 0.9887, 0.435, 0.514], ["Si", 0.6505, 0.901, 0.5672], ["Si", 0.1734, 0.9181, 0.2593], ["O", 0.0173, 0.7729, 0.6661], ["N", 0.2727, 0.1108, 0.4666], ["O", 0.9273, 0.3905, 0.8529], ["O", 0.5953, 0.7373, 0.3514], ["Si", 0.9663, 0.7555, 0.8692], ["Si", 0.9455, 0.6135, 0.6841], ["O", 0.6866, 0.1763, 0.3899], ["Si", 0.0006, 0.2037, 0.7676], ["O", 0.2398, 0.8405, 0.2916], ["Si", 0.3662, 0.2341, 0.2502], ["O", 0.8784, 0.5086, 0.6385], ["Si", 0.637, 0.4904, 0.6963], ["O", 0.4484, 0.1114, 0.7574], ["O", 0.4886, 0.2098, 0.2218], ["N", 0.7025, 0.3394, 0.791], ["Si", 0.8621, 0.2032, 0.5967], ["O", 0.9332, 0.0591, 0.9025], ["O", 0.941, 0.3325, 0.5598], ["O", 0.7537, 0.8549, 0.2749], ["O", 0.9302, 0.8997, 0.4942], ["O", 0.4456, 0.7019, 0.4334], ["O", 0.9635, 0.0563, 0.2245], ["O", 0.6168, 0.3653, 0.6606], ["O", 0.6642, 0.7779, 0.5936], ["N", 0.0359, 0.5103, 0.2814], ["O", 0.9658, 0.826, 0.5803], ["O", 0.0259, 0.1365, 0.7201], ["Si", 0.2378, 0.5112, 0.7837], ["Si", 0.7572, 0.0784, 0.3899], ["O", 0.4303, 0.9523, 0.3609], ["O", 0.1635, 0.0552, 0.5491], ["Si", 0.9909, 0.8794, 0.6349], ["Si", 0.7332, 0.533, 0.8674], ["O", 0.6346, 0.617, 0.6679], ["Si", 0.5947, 0.2845, 0.2674], ["O", 0.438, 0.2888, 0.8188], ["Si", 0.0194, 0.0831, 0.3737], ["Si", 0.8824, 0.8218, 0.4435], ["Si", 0.2723, 0.6238, 0.4142], ["O", 0.1324, 0.5749, 0.526], ["O", 0.4849, 0.8295, 0.2916], ["O", 0.492, 0.3421, 0.2884], ["O", 0.89, 0.2504, 0.2309], ["Si", 0.7995, 0.5398, 0.4623], ["Si", 0.2998, 0.2142, 0.4236], ["O", 0.6193, 0.85, 0.5123], ["Si", 0.5257, 0.8659, 0.4717], ["Si", 0.459, 0.9765, 0.742], ["O", 0.7776, 0.9459, 0.8259], ["Si", 0.5258, 0.2683, 0.7756], ["O", 0.4133, 0.0835, 0.551], ["O", 0.6484, 0.5447, 0.8183], ["N", 0.5285, 0.4079, 0.7433], ["Si", 0.5858, 0.3746, 0.5253], ["N", 0.8569, 0.8987, 0.6609], ["N", 0.8117, 0.6701, 0.9029], ["Si", 0.2435, 0.6977, 0.7113], ["O", 0.2574, 0.0834, 0.274], ["N", 0.1728, 0.6003, 0.8175], ["Si", 0.3181, 0.1427, 0.5241], ["O", 0.9895, 0.0532, 0.318], ["O", 0.0945, 0.3701, 0.7673], ["O", 0.9956, 0.4417, 0.378], ["Si", 0.7174, 0.0411, 0.8041], ["O", 0.1893, 0.8873, 0.2042], ["O", 0.0363, 0.145, 0.8147], ["Si", 0.9424, 0.0073, 0.8482], ["O", 0.1876, 0.1842, 0.3823], ["Si", 0.7308, 0.3696, 0.6228], ["Si", 0.5602, 0.3275, 0.4275], ["O", 0.6777, 0.3785, 0.5702], ["O", 0.7504, 0.2336, 0.6249], ["O", 0.0728, 0.6069, 0.7096], ["O", 0.5856, 0.1669, 0.3047], ["Si", 0.8995, 0.3786, 0.2558], ["O", 0.437, 0.372, 0.4256], ["O", 0.9913, 0.3388, 0.4701], ["O", 0.962, 0.1895, 0.6361], ["Si", 0.6085, 0.7724, 0.4069], ["Si", 0.6391, 0.8583, 0.3099], ["O", 0.007, 0.8647, 0.2674], ["O", 0.7156, 0.4496, 0.4142], ["N", 0.2549, 0.6642, 0.3542], ["O", 0.2071, 0.4516, 0.4147], ["O", 0.908, 0.6903, 0.44], ["Si", 0.9273, 0.9569, 0.2704], ["Si", 0.6867, 0.7775, 0.6511], ["N", 0.0128, 0.9067, 0.8487], ["O", 0.7891, 0.0556, 0.5678], ["Si", 0.3992, 0.9305, 0.555], ["O", 0.4205, 0.3129, 0.5375], ["Si", 0.7553, 0.3, 0.8447], ["Si", 0.0329, 0.3476, 0.4154], ["O", 0.8784, 0.4785, 0.4934], ["Si", 0.0243, 0.5614, 0.846], ["H", 0.9336, 0.1285, 0.2258], ["H", 0.1721, 0.2358, 0.2171], ["H", 0.2766, 0.8972, 0.193], ["H", 0.3182, 0.3922, 0.2075], ["H", 0.6775, 0.3477, 0.9205], ["H", 0.8941, 0.1198, 0.9049], ["H", 0.7778, 0.7149, 0.9267], ["H", 0.2482, 0.7004, 0.8245]]}, "structure_after_r2scan": {"lattice_angstrom": [[11.0, 0.0, 0.0], [-5.5, 9.526, 0.0], [0.0, 0.0, 28.052]], "sites_fractional": [["Mo", 0.1617, 0.7228, 0.0555], ["S", 0.8294, 0.3904, 0.0002], ["S", 0.8285, 0.3895, 0.1115], ["Mo", 0.3281, 0.0564, 0.0551], ["S", 0.9954, 0.7234, 0.0003], ["S", 0.9952, 0.723, 0.1114], ["Mo", 0.1615, 0.2226, 0.0552], ["S", 0.8282, 0.8889, 0.0001], ["S", 0.8283, 0.8895, 0.1114], ["Mo", 0.3284, 0.557, 0.055], ["S", 0.9953, 0.224, 1.0], ["S", 0.9958, 0.2227, 0.1114], ["Mo", 0.4963, 0.8902, 0.0549], ["S", 0.1611, 0.5562, 0.9996], ["S", 0.1625, 0.5567, 0.1113], ["Mo", 0.4943, 0.3889, 0.0556], ["S", 0.161, 0.0558, 0.9994], ["S", 0.1622, 0.0569, 0.111], ["Mo", 0.6616, 0.7225, 0.0558], ["S", 0.3283, 0.3896, 0.9995], ["S", 0.3279, 0.3907, 0.1104], ["Mo", 0.8289, 0.0566, 0.0555], ["S", 0.496, 0.7231, 0.9995], ["S", 0.4949, 0.7234, 0.1109], ["Mo", 0.6619, 0.2228, 0.0555], ["S", 0.3281, 0.8892, 0.9995], ["S", 0.3305, 0.8904, 0.1102], ["Mo", 0.8285, 0.5566, 0.0558], ["S", 0.4951, 0.223, 0.9997], ["S", 0.4945, 0.2224, 0.1108], ["Mo", 0.9952, 0.8897, 0.0557], ["S", 0.6603, 0.5546, 0.0006], ["S", 0.6611, 0.5555, 0.1116], ["Mo", 0.9957, 0.3898, 0.0559], ["S", 0.6631, 0.0572, 0.9995], ["S", 0.662, 0.0562, 0.1111], ["N", 0.2784, 0.2782, 0.2221], ["O", 0.7031, 0.1273, 0.8482], ["O", 0.7615, 0.377, 0.2532], ["O", 0.299, 0.5888, 0.7344], ["O", 0.3162, 0.7419, 0.6603], ["O", 0.51, 0.9926, 0.6878], ["Si", 0.4691, 0.4334, 0.7971], ["Si", 0.4789, 0.8627, 0.6526], ["O", 0.1019, 0.7987, 0.5013], ["N", 0.8075, 0.5583, 0.7225], ["Si", 0.2057, 0.7314, 0.5076], ["O", 0.6765, 0.5182, 0.499], ["N", 0.6857, 0.3617, 0.8847], ["O", 0.582, 0.8107, 0.6745], ["Si", 0.9866, 0.0679, 0.667], ["N", 0.3937, 0.8606, 0.4976], ["O", 0.7114, 0.7261, 0.4358], ["O", 0.3076, 0.8287, 0.7462], ["O", 0.8368, 0.1448, 0.7686], ["N", 0.6444, 0.9255, 0.4256], ["O", 0.0658, 0.6771, 0.8874], ["N", 0.5166, 0.9065, 0.5935], ["N", 0.8917, 0.5899, 0.8262], ["N", 0.9414, 0.1633, 0.3964], ["O", 0.7272, 0.9955, 0.3382], ["O", 0.1066, 0.0354, 0.6449], ["Si", 0.5469, 0.1105, 0.359], ["O", 0.9526, 0.9213, 0.4002], ["Si", 0.7739, 0.5091, 0.7799], ["Si", 0.0479, 0.8889, 0.5311], ["N", 0.3695, 0.4935, 0.8109], ["O", 0.5723, 0.947, 0.778], ["Si", 0.3579, 0.8133, 0.3223], ["O", 0.481, 0.1934, 0.3867], ["Si", 0.0948, 0.5318, 0.3339], ["O", 0.5802, 0.2621, 0.48], ["O", 0.2429, 0.7932, 0.5663], ["O", 0.1993, 0.6738, 0.4475], ["Si", 0.9898, 0.4255, 0.5139], ["Si", 0.6505, 0.8903, 0.5679], ["Si", 0.1773, 0.9099, 0.2609], ["O", 0.0208, 0.763, 0.6657], ["N", 0.2767, 0.0998, 0.4672], ["O", 0.9288, 0.383, 0.854], ["O", 0.5956, 0.7246, 0.3525], ["Si", 0.9686, 0.7475, 0.8699], ["Si", 0.9486, 0.6038, 0.6842], ["O", 0.69, 0.1657, 0.3907], ["Si", 0.0044, 0.1956, 0.7677], ["O", 0.2446, 0.8283, 0.2904], ["Si", 0.3697, 0.2173, 0.25], ["O", 0.8819, 0.4983, 0.6385], ["Si", 0.6393, 0.4801, 0.6961], ["O", 0.4538, 0.1007, 0.7598], ["O", 0.4873, 0.1839, 0.2225], ["N", 0.7067, 0.3322, 0.7908], ["Si", 0.8634, 0.1929, 0.5963], ["O", 0.9464, 0.0633, 0.9032], ["O", 0.942, 0.3221, 0.5593], ["O", 0.7578, 0.8429, 0.2763], ["O", 0.9314, 0.8905, 0.4943], ["O", 0.4453, 0.6902, 0.4341], ["O", 0.9681, 0.0425, 0.2251], ["O", 0.6194, 0.3549, 0.6605], ["O", 0.6676, 0.7694, 0.5941], ["N", 0.0369, 0.5048, 0.2807], ["O", 0.966, 0.8163, 0.5805], ["O", 0.0302, 0.1319, 0.7193], ["Si", 0.2406, 0.5026, 0.7849], ["Si", 0.7589, 0.0667, 0.3912], ["O", 0.4335, 0.9433, 0.3603], ["O", 0.1643, 0.0457, 0.549], ["Si", 0.993, 0.8695, 0.6352], ["Si", 0.7342, 0.5262, 0.8667], ["O", 0.639, 0.607, 0.6672], ["Si", 0.5992, 0.2691, 0.2656], ["O", 0.4419, 0.2819, 0.8186], ["Si", 0.0203, 0.0728, 0.3742], ["Si", 0.8825, 0.8115, 0.4439], ["Si", 0.2727, 0.6137, 0.4145], ["O", 0.1349, 0.5641, 0.5255], ["O", 0.4894, 0.8187, 0.2919], ["O", 0.5, 0.3322, 0.2851], ["O", 0.9023, 0.2406, 0.2322], ["Si", 0.8003, 0.5301, 0.4625], ["Si", 0.2977, 0.2064, 0.426], ["O", 0.618, 0.838, 0.5131], ["Si", 0.5253, 0.8547, 0.4725], ["Si", 0.4633, 0.9658, 0.7435], ["O", 0.784, 0.9401, 0.8287], ["Si", 0.5293, 0.2595, 0.7757], ["O", 0.414, 0.0722, 0.552], ["O", 0.6523, 0.5386, 0.8167], ["N", 0.5297, 0.3973, 0.7426], ["Si", 0.5877, 0.3641, 0.5255], ["N", 0.8598, 0.8894, 0.6615], ["N", 0.8104, 0.6639, 0.9022], ["Si", 0.2458, 0.6879, 0.7126], ["O", 0.2627, 0.0733, 0.2782], ["N", 0.1763, 0.5922, 0.8189], ["Si", 0.3201, 0.1319, 0.525], ["O", 0.993, 0.0458, 0.3184], ["O", 0.0961, 0.3623, 0.7685], ["O", 0.9983, 0.4302, 0.3766], ["Si", 0.7218, 0.0324, 0.8057], ["O", 0.1913, 0.8913, 0.2046], ["O", 0.0424, 0.1353, 0.8138], ["Si", 0.9507, 0.0038, 0.8498], ["O", 0.1884, 0.1745, 0.3836], ["Si", 0.7337, 0.36, 0.623], ["Si", 0.5609, 0.3159, 0.4276], ["O", 0.6811, 0.3695, 0.5702], ["O", 0.7522, 0.2231, 0.6247], ["O", 0.075, 0.5979, 0.7108], ["O", 0.5953, 0.1593, 0.3052], ["Si", 0.9054, 0.3687, 0.2548], ["O", 0.4379, 0.3615, 0.4262], ["O", 0.99, 0.3299, 0.4694], ["O", 0.9648, 0.1784, 0.6346], ["Si", 0.6081, 0.7608, 0.4078], ["Si", 0.6422, 0.8458, 0.3108], ["O", 0.0112, 0.8535, 0.2705], ["O", 0.7166, 0.4389, 0.4146], ["N", 0.2579, 0.6546, 0.3542], ["O", 0.2082, 0.4417, 0.415], ["O", 0.9082, 0.6803, 0.4397], ["Si", 0.9311, 0.9455, 0.2716], ["Si", 0.6893, 0.7679, 0.6516], ["N", 0.021, 0.9027, 0.8521], ["O", 0.7877, 0.046, 0.5671], ["Si", 0.3986, 0.9185, 0.5562], ["O", 0.4225, 0.3022, 0.5379], ["Si", 0.7569, 0.2928, 0.8448], ["Si", 0.034, 0.3375, 0.4151], ["O", 0.8805, 0.4711, 0.4941], ["Si", 0.0271, 0.5534, 0.8468], ["H", 0.9402, 0.1162, 0.2259], ["H", 0.1747, 0.2137, 0.2156], ["H", 0.2794, 0.9097, 0.191], ["H", 0.3216, 0.3666, 0.2025], ["H", 0.6825, 0.3441, 0.9203], ["H", 0.9104, 0.1267, 0.9047], ["H", 0.7718, 0.7194, 0.9183], ["H", 0.2519, 0.6924, 0.8262]]}, "definitions": "The barrier for holes is the channel's valence edge less the insulator's, and that for electrons is the insulator's conduction edge less the channel's. By our own rule, the glass's valence edge passes over one filled level for every 20 anions, which in oxides usually puts it 0.2 to 0.7 eV under the highest, and with nitrogen can put it further. Its conduction edge passes over up to as many empty levels that are spread over fewer than ten atoms.", "run_times": ["r²SCAN and HSE06 on the channel in our DFT code, 2 runs (3 to 12 atoms): 8 to 30 s each on 16 vCPUs (AMD EPYC, Intel Xeon).", "melt, quench and vibrations of the glass with PET-MAD, 6 runs (121 atoms): 1,526 to 1,768 s each on 4 vCPUs (Intel Xeon).", "r²SCAN relaxation of the glass in our DFT code, 6 runs (121 atoms): 119 to 493 s each on 16 vCPUs (AMD EPYC, Intel Xeon).", "levels of the glass in our DFT code, once with HSE06 and twice with dielectric-dependent PBE0, 6 runs (121 atoms): 172 to 542 s each on 16 vCPUs (AMD EPYC, Intel Xeon).", "melt and quench of the film with PET-MAD, 16 runs (144 atoms): 1,155 to 2,619 s each on 4 vCPUs (AMD EPYC, Intel Xeon).", "relaxation of the sheet on the film with PET-MAD and D3, 16 runs (180 atoms): 398 to 888 s each on 4 vCPUs (AMD EPYC).", "r²SCAN+rVV10 relaxation of the stack in our DFT code, 16 runs (180 atoms): 59 to 148 s each on 16 vCPUs (AMD EPYC, Intel Xeon)."]}